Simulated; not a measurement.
{"stack_from_the_bottom_up": "Ru(0001) | Mo-terminated Mo3Al(001)", "subject": "The electrical resistance and the adhesion of a clean, sharp join of two conductors, as at the floor of a via in a chip's wiring.", "series": ["Sharp joins with Ru(0001) (what changes is the other conductor, and with it the match of the lattices)", "Sharp joins with Mo-terminated Mo3Al(001) (what changes is the other conductor, and with it the match of the lattices)"], "method": {"structure": "Plane-wave PAW r²SCAN in our DFT code, at 0 K, with a smooth cutoff centred on 450 eV and no spin–orbit coupling. The slab has 135 atoms and 96 Å², with vacuum beyond it and a dipole correction. Its crystals share one plane lattice, at which each bulk was relaxed along the normal. Each lead's outer planes keep that bulk's spacing, and the upper ones move as one block. The rest was relaxed with 10 k-points in the plane and 0.2 eV of Gaussian smearing, without spin.", "search": "The learned potentials PET-MAD-XS and PET-MAD proposed forms, in 1,080 relaxations and short anneals. Those varied each crystal's translation and twin, and the number of each lead's atoms at its face (by whole formula units), which come from or go to its bulk. The first, independent searches ended 0.00 and 0.01 J/m² over PET-MAD's lowest, and others went on from their forms, so a lower one may well exist. r²SCAN relaxed 7 forms, and the lowest that kept both leads' crystals whole is given. The faces, their terminations and orientation, and the repeat were chosen, and not searched. Each material's atoms were kept near their own face, so deeper mixing and reaction weren't tried.", "resistance": "Landauer transmission at zero bias between two semi-infinite perfect crystals, from plane-wave PAW DFT in our DFT code, in r²SCAN, PBEsol and LAK (the meta-GGA of Lebeda, Aschebrock and Kümmel), all on one structure. The junction's potential comes from a slab of 306 atoms, with about 15 Å or more of each crystal, k-points that span 38 Å or more, a Gaussian smearing of 0.1 eV and no search for lower electronic states. Each crystal's potential comes from a bulk run of its own. The plane waves fade out smoothly around 450 eV in r²SCAN, 360 eV in PBEsol and 570 eV in LAK. The conductance per area, G, is averaged over the electrons' energies at 300 K, with the atoms at rest, and is summed over 52 inequivalent k-points in r²SCAN, on a fixed mesh of 10×10. With G₁ and G₂ the perfect crystals' ballistic conductances, the specific resistance is 1/G − (1/G₁ + 1/G₂)/2, a formula that takes the arriving electrons' directions to be randomised. 1 fΩ m² is 10⁻¹⁵ Ω m².", "adhesion": "The work of adhesion parts two materials. A bare lead is left with a perfect, pure face, for which any atoms come from or go to its bulk. Each half keeps the stack's plane lattice, and was shaken and relaxed by r²SCAN, with no search for reconstructions. The energies are single points with 18 k-points and 0.15 eV of smearing, extrapolated to none, each with a search for lower electronic states, which tries other magnetic orders in r²SCAN only. PBEsol and RPBE use r²SCAN's structures, scaled evenly to their own mean volume of the two leads."}, "checks_and_errors": {"resistance": "This method missed its lab check. On sharp joins of 27 pairs of elemental metals, the main method differed from the resistances measured in cold, mostly sputtered multilayers by a factor of 1.8 on average, with 16 too high, and several off by over threefold. A magnet counted by a quarter of the sum of its two spins' resistances. Without the 4 pairs that mix most in those samples the mean factor was 1.6. Where two pairs' measurements differ by over 75%, it ordered them rightly 83% of the time. Through a layer of h-BN it was many orders of magnitude under the one measurement, whose transferred sheet may not have been in clean contact. We found no usable measurement for a conducting liner, a residue or a compound's join. As a second code, SIESTA with TBtrans repeated 88 of our smaller junctions in PBEsol, on the same structures and by the same formula. Of those, 53 had a liner or residue, and 81 were drawn at random. It gave no result on 2 more. It hadn't finished 2 more. Our DFT code's whole resistance differed from SIESTA's by a median 1.9%, and by at most 17%.", "adhesion": "Works of adhesion missed our lab check, on 12 similar pairs, nearly all with Cu. Clean cells at 0 K differed from the measurements, most of which were made hot, by 99% of their size on average (10 too high).", "our_tests_of_these_stacks": "In 12 stacks, longer leads with refined k-points moved the resistance by under 4%, but by 9% through graphene. In eight, denser k-points moved the work by under 1%. Relaxing 4 Å more of each lead moved the work by up to 3%, and the resistance by up to 4% in six joins and by 5, 9 and 21% through three crystalline films. In 12 joins drawn at random, a search of twice the effort from another seed found a form over 0.01 J/m² lower once, by 0.02 J/m². Another orientation can change both values far more. ", "limits": "A real join is often rough, mixed or contaminated. A small repeat has no widely spaced misfit dislocations, and fixes the crystals' orientation and strain."}, "layers_in_r²SCAN": {"lower Ru": {"crystal": "hcp", "surface_cells": 15, "principal_strains_in_the_plane_percent": [1.7, -0.2], "strain_along_the_normal_percent": -0.4}, "upper Mo3Al": {"crystal": "A15", "surface_cells": 4, "principal_strains_in_the_plane_percent": [0.2, -1.7], "strain_along_the_normal_percent": 0.4, "least_angle_between_its_closest_rows_and_those_of_the_crystal_below_deg": 14}, "atoms_added_to_the_lower_and_the_upper_lead's_perfect_face": [-4, 0]}, "resistance": {"by_method": {"r²SCAN": {"specific_resistance_fOhm_m2": 1.74, "conductance_per_fOhm_m2": 0.3378, "perfect_crystal's_ballistic_conductance_per_fOhm_m2": {"lower Ru": 1.67, "upper Mo3Al": 0.545}, "percent_of_channels_reflected": {"lower Ru": 79.8, "upper Mo3Al": 38.0}, "percent_that_must_reflect_for_want_of_a_channel_at_the_same_wavevector_of_this_cell": {"lower Ru": 67.0, "upper Mo3Al": 0.0}, "change_in_the_resistance_on_every_other_k_point_percent": 2.6}, "PBEsol": {"specific_resistance_fOhm_m2": 1.76, "conductance_per_fOhm_m2": 0.3351, "perfect_crystal's_ballistic_conductance_per_fOhm_m2": {"lower Ru": 1.66, "upper Mo3Al": 0.539}, "percent_of_channels_reflected": {"lower Ru": 79.9, "upper Mo3Al": 37.8}, "percent_that_must_reflect_for_want_of_a_channel_at_the_same_wavevector_of_this_cell": {"lower Ru": 68.0, "upper Mo3Al": 0.0}, "change_in_the_resistance_on_every_other_k_point_percent": 2.2}, "LAK": {"specific_resistance_fOhm_m2": 1.72, "conductance_per_fOhm_m2": 0.3432, "perfect_crystal's_ballistic_conductance_per_fOhm_m2": {"lower Ru": 1.68, "upper Mo3Al": 0.557}, "percent_of_channels_reflected": {"lower Ru": 79.6, "upper Mo3Al": 38.4}, "percent_that_must_reflect_for_want_of_a_channel_at_the_same_wavevector_of_this_cell": {"lower Ru": 67.0, "upper Mo3Al": 0.0}, "change_in_the_resistance_on_every_other_k_point_percent": 2.6}}, "range_across_methods_as_percent_of_their_mean": 2.2, "what_it_adds_to_a_via_of_10_by_10_nm_in_r²SCAN_ohm": 17.4, "specific_resistance_if_the_join_scattered_every_electron_at_random_from_r²SCAN's_leads_fOhm_m2": 1.22}, "adhesion": {"lower Ru | upper Mo3Al": {"work_of_adhesion_J_m2": {"r²SCAN": 4.82, "PBEsol": 5.12, "RPBE": 4.12}, "work_functions_of_the_parted_faces_in_r²SCAN_eV": {"lower half": 4.93, "upper half": 4.16}}}, "with_copper_for_comparison": {"Cu(111) | Ru(0001)": {"specific_resistance_fOhm_m2": {"r²SCAN": 1.05, "PBEsol": 1.06, "LAK": 1.04}, "work_of_adhesion_J_m2": {"r²SCAN": 3.33, "PBEsol": 3.56, "RPBE": 2.57}}, "Cu(111) | Mo-terminated Mo3Al(001)": {"specific_resistance_fOhm_m2": {"r²SCAN": 2.19, "PBEsol": 2.26, "LAK": 2.11}, "work_of_adhesion_J_m2": {"r²SCAN": 3.64, "PBEsol": 3.88, "RPBE": 2.92}}}, "bonds_and_charges_in_r²SCAN": {"lower Ru | upper Mo3Al": {"spacing_of_the_two_first_layers_A": 0.2, "their_ranges_of_heights_A": [0.25, 0.66], "pairs_of_the_two_materials": {"Ru-Al": {"shortest_A": 2.42, "within_3.19_A": {"per_nm2": 8.3, "mean_A": 2.67}}, "Ru-Mo": {"shortest_A": 2.48, "within_3.48_A": {"per_nm2": 59.1, "mean_A": 2.8}}}, "atoms_at_the_interface": {"lower Ru": {"Ru": {"atoms": 11, "mean_bader_charge_e": -0.46, "mean_hirshfeld_moment_muB": 0.0}}, "upper Mo3Al": {"Mo": {"atoms": 4, "mean_bader_charge_e": 0.63, "mean_hirshfeld_moment_muB": 0.0}}}}, "the leads' deeper relaxed planes": {"lower Ru": {"Ru": {"atoms": 30, "mean_bader_charge_e": -0.02, "mean_hirshfeld_moment_muB": 0.0}}, "upper Mo3Al": {"Al": {"atoms": 8, "mean_bader_charge_e": 1.29, "mean_hirshfeld_moment_muB": 0.0}, "Mo": {"atoms": 24, "mean_bader_charge_e": -0.31, "mean_hirshfeld_moment_muB": 0.0}}}, "net_bader_charge_e_per_nm2": {"lower Ru": -6.0, "upper Mo3Al": 6.0}}, "notes": ["The first layers of the lower Ru and the upper Mo3Al interlock, with mean heights under 0.5 Å apart, so that interface has one mixed layer.", "r²SCAN found moments of up to 0.3 μB in the upper half, counting the slab's far faces. The other methods' single points lost them, so those moments may be an artefact of r²SCAN."], "structure": {"about": "The relaxed slab. Its first 30 atoms and its next 28 are perfect crystal, which the lower and the upper lead continue.", "cell_A": [[9.8213, 0.0, 0.0], [0.1875, 9.8176, 0.0], [0.0, 0.0, 32.0]], "atoms_A": [["Ru", -0.002, -0.002, 8.622], ["Ru", 0.702, 2.616, 8.622], ["Ru", 1.407, 5.234, 8.622], ["Ru", 2.112, 7.852, 8.622], ["Ru", 2.629, 0.652, 8.622], ["Ru", 3.334, 3.27, 8.622], ["Ru", 4.039, 5.888, 8.622], ["Ru", 4.743, 8.506, 8.622], ["Ru", 5.261, 1.307, 8.622], ["Ru", 5.965, 3.925, 8.622], ["Ru", 6.67, 6.543, 8.622], ["Ru", 7.375, 9.161, 8.622], ["Ru", 7.892, 1.961, 8.622], ["Ru", 8.597, 4.579, 8.622], ["Ru", 9.302, 7.197, 8.622], ["Ru", 0.597, 8.293, 6.5], ["Ru", 1.115, 1.093, 6.5], ["Ru", 1.819, 3.711, 6.5], ["Ru", 2.524, 6.329, 6.5], ["Ru", 3.229, 8.947, 6.5], ["Ru", 3.746, 1.748, 6.5], ["Ru", 4.451, 4.366, 6.5], ["Ru", 5.156, 6.984, 6.5], ["Ru", 5.86, 9.602, 6.5], ["Ru", 6.378, 2.402, 6.5], ["Ru", 7.082, 5.02, 6.5], ["Ru", 7.787, 7.638, 6.5], ["Ru", 8.304, 0.439, 6.5], ["Ru", 9.009, 3.057, 6.5], ["Ru", 9.714, 5.675, 6.5], ["Al", 8.81, 9.196, 22.125], ["Al", 3.9, 9.196, 22.125], ["Al", 8.716, 4.288, 22.125], ["Al", 3.806, 4.288, 22.125], ["Mo", 1.424, 7.968, 22.125], ["Mo", 6.335, 7.968, 22.125], ["Mo", 1.33, 3.059, 22.125], ["Mo", 6.241, 3.059, 22.125], ["Mo", 1.277, 0.607, 22.125], ["Mo", 6.187, 0.607, 22.125], ["Mo", 1.371, 5.516, 22.125], ["Mo", 6.281, 5.516, 22.125], ["Mo", 8.763, 6.742, 23.367], ["Mo", 3.853, 6.742, 23.367], ["Mo", 8.67, 1.833, 23.367], ["Mo", 3.759, 1.833, 23.367], ["Al", 1.397, 6.742, 24.609], ["Al", 6.308, 6.742, 24.609], ["Al", 1.304, 1.833, 24.609], ["Al", 6.214, 1.833, 24.609], ["Mo", 7.583, 9.193, 24.609], ["Mo", 2.673, 9.193, 24.609], ["Mo", 7.49, 4.284, 24.609], ["Mo", 2.579, 4.284, 24.609], ["Mo", 0.216, 9.2, 24.609], ["Mo", 5.126, 9.2, 24.609], ["Mo", 0.122, 4.291, 24.609], ["Mo", 5.033, 4.291, 24.609], ["Ru", 5.836, 9.535, 14.977], ["Ru", 0.568, 8.391, 14.98], ["Ru", 1.158, 1.164, 14.878], ["Ru", 1.888, 3.771, 14.97], ["Ru", 4.586, 4.321, 14.898], ["Ru", 3.175, 8.996, 14.94], ["Ru", 8.311, 0.513, 15.026], ["Ru", 5.09, 6.992, 15.106], ["Ru", 7.101, 4.912, 14.949], ["Ru", 6.368, 2.299, 14.859], ["Ru", 9.712, 5.714, 15.078], ["Ru", 9.802, 0.013, 12.869], ["Ru", 0.725, 2.654, 12.854], ["Ru", 1.398, 5.266, 12.91], ["Ru", 2.089, 7.843, 12.888], ["Ru", 2.659, 0.672, 12.852], ["Ru", 3.356, 3.25, 12.884], ["Ru", 4.035, 5.887, 12.877], ["Ru", 4.722, 8.482, 12.881], ["Ru", 5.223, 1.279, 12.833], ["Ru", 5.991, 3.9, 12.827], ["Ru", 6.661, 6.534, 12.904], ["Ru", 7.383, 9.149, 12.922], ["Ru", 7.912, 1.953, 12.828], ["Ru", 8.634, 4.588, 12.883], ["Ru", 9.292, 7.196, 12.887], ["Ru", 0.593, 8.299, 10.746], ["Ru", 1.115, 1.093, 10.738], ["Ru", 1.839, 3.728, 10.732], ["Ru", 2.529, 6.324, 10.762], ["Ru", 3.233, 8.941, 10.739], ["Ru", 3.741, 1.756, 10.75], ["Ru", 4.451, 4.365, 10.73], ["Ru", 5.153, 6.995, 10.746], ["Ru", 5.863, 9.582, 10.75], ["Ru", 6.382, 2.391, 10.725], ["Ru", 7.099, 5.02, 10.742], ["Ru", 7.784, 7.636, 10.772], ["Ru", 8.314, 0.425, 10.733], ["Ru", 9.015, 3.069, 10.74], ["Ru", 9.725, 5.68, 10.73], ["Mo", 7.813, 7.557, 15.065], ["Mo", 2.619, 6.35, 15.035], ["Mo", 9.004, 2.999, 14.958], ["Mo", 3.768, 1.803, 15.615], ["Al", 8.882, 9.146, 17.185], ["Al", 4.021, 9.212, 17.192], ["Al", 8.623, 4.387, 17.165], ["Al", 3.683, 4.275, 17.163], ["Mo", 1.494, 7.872, 17.296], ["Mo", 6.39, 8.048, 17.342], ["Mo", 1.271, 2.959, 17.259], ["Mo", 6.17, 3.164, 17.234], ["Mo", 1.347, 0.495, 17.259], ["Mo", 6.248, 0.703, 17.259], ["Mo", 1.309, 5.444, 17.307], ["Mo", 6.187, 5.625, 17.26], ["Mo", 8.745, 6.762, 18.317], ["Mo", 3.851, 6.737, 18.272], ["Mo", 8.668, 1.856, 18.22], ["Mo", 3.749, 1.835, 18.338], ["Al", 1.398, 6.728, 19.71], ["Al", 6.306, 6.743, 19.71], ["Al", 1.292, 1.818, 19.688], ["Al", 6.22, 1.845, 19.676], ["Mo", 7.604, 9.208, 19.668], ["Mo", 2.697, 9.188, 19.656], ["Mo", 7.477, 4.291, 19.636], ["Mo", 2.566, 4.268, 19.657], ["Mo", 0.228, 9.188, 19.647], ["Mo", 5.145, 9.213, 19.66], ["Mo", 0.103, 4.274, 19.644], ["Mo", 5.014, 4.29, 19.648], ["Mo", 8.765, 6.741, 20.868], ["Mo", 3.853, 6.741, 20.862], ["Mo", 8.667, 1.836, 20.845], ["Mo", 3.761, 1.833, 20.889]]}, "run_times": ["r²SCAN relaxation of a bulk crystal, in our DFT code (2 atoms): 7 s on 8 vCPUs (AMD EPYC).", "r²SCAN relaxation of a bulk crystal, in our DFT code (8 atoms): 6 s on 16 vCPUs (AMD EPYC).", "r²SCAN relaxation of the bulk crystals on their common plane lattice, in our DFT code (8 atoms): 38 s on 16 vCPUs (AMD EPYC).", "search for the stack's forms with the learned potentials PET-MAD-XS and PET-MAD, 4 runs (135 atoms): 664 to 1,760 s each on 16 vCPUs (AMD EPYC, Intel Xeon).", "r²SCAN relaxation of the stack, in our DFT code, 7 runs (134 to 136 atoms): 606 to 3,738 s each on 16 vCPUs (AMD EPYC, Intel Xeon, Intel Xeon Platinum 8488C).", "r²SCAN single point of a strained bulk crystal, in our DFT code (2 atoms): 156 s on 16 vCPUs (Intel Xeon).", "r²SCAN single point, in our DFT code (135 atoms): 458 s on one H100.", "r²SCAN relaxation of one of the parted halves, in our DFT code, 2 runs (64 to 75 atoms): 117 to 153 s each on 16 vCPUs (AMD EPYC 9R45, Intel Xeon 6975P-C).", "r²SCAN single point, in our DFT code, 2 runs (64 to 75 atoms): 1,568 to 14,260 s each on 16 vCPUs (Intel Xeon, Intel Xeon 6975P-C).", "PBEsol relaxation of a bulk crystal, in our DFT code (2 atoms): 10 s on 8 vCPUs (AMD EPYC).", "PBEsol relaxation of a bulk crystal, in our DFT code (8 atoms): 10 s on 16 vCPUs (Intel Xeon).", "PBEsol single point, in our DFT code, 2 runs (64 to 75 atoms): 466 to 736 s each on 16 vCPUs (AMD EPYC 9755, Intel Xeon 6975P-C).", "RPBE relaxation of a bulk crystal, in our DFT code (2 atoms): 7 s on 8 vCPUs (AMD EPYC).", "RPBE relaxation of a bulk crystal, in our DFT code (8 atoms): 9 s on 16 vCPUs (AMD EPYC).", "RPBE single point, in our DFT code, 2 runs (64 to 75 atoms): 227 to 1,065 s each on 16 vCPUs (AMD EPYC, Intel Xeon Platinum 8488C).", "PBEsol single point, in our DFT code (135 atoms): 48 s on one H100.", "RPBE single point, in our DFT code (135 atoms): 48 s on one H100.", "PBEsol single point of a strained bulk crystal, in our DFT code (2 atoms): 21 s on 16 vCPUs (AMD EPYC).", "RPBE single point of a strained bulk crystal, in our DFT code (2 atoms): 36 s on 16 vCPUs (Intel Xeon).", "r²SCAN transmission in our DFT code (306 atoms): 220 s on one H100.", "PBEsol transmission in our DFT code (306 atoms): 183 s on one H100.", "LAK transmission in our DFT code (306 atoms): 265 s on one H100."]}